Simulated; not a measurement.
{"formula": "LuCo3B2", "space_group": "P6/mmm", "property": "sound speeds, the Debye temperature, and rough estimates of the thermal conductivity", "method": {"name": "Christoffel's equation for sound, starting from the crystal as relaxed in revPBE", "program": "dft", "run_in": "revPBE", "by_quantity": ["Debye temperature, longitudinal speed of sound, transverse speed of sound: revPBE, from the elastic constants"], "in_general": "The elastic constants, from strained cells in the ground state's own method, give the speeds and the Debye temperature. Cahill's model gives the conductivity of a glass, and Slack's formula a rough one for the crystal, with no scattering calculated and the anharmonicity guessed from Poisson's ratio. In our test on 51 measured crystals, with r²SCAN's elastic constants, Slack's was typically off by a factor of 2.6, either way. The ground state's own program gives the stresses. Our own scripts fit the elastic constants to them, and apply the published formulas."}, "structure": {"cell": {"a": 4.975, "c": 3.028}, "sites": [["Lu", "1a", 0, 0, 0], ["Co", "3g", 0.5, 0, 0.5], ["B", "2c", "1/3", "2/3", 0]], "relaxed_in": "revPBE", "starting_structure": "a measured one from the Crystallography Open Database"}, "values": {"longitudinal_sound_speed_of_a_polycrystal_in_km/s": 6.26, "shear_sound_speed_of_a_polycrystal_in_km/s": 3.64, "Debye_mean_of_the_sound_speeds_in_km/s": 4.03, "highest_sound_speed_in_any_direction_in_km/s": 6.38, "lowest_sound_speed_in_any_direction_in_km/s": 3.25, "acoustic_impedance_of_a_polycrystal_in_MRayl": 59.8, "Debye_temperature_from_the_elastic_constants_in_K": 542, "least_lattice_thermal_conductivity_at_300_K_by_Cahill's_model_in_W/(m_K)": 1.27, "lattice_thermal_conductivity_at_300_K_by_Slack's_formula_in_W/(m_K)": null}, "notes_on_the_results": {"notes": ["Sound, from the elastic constants by the DFT code's revPBE: in a polycrystal 6.26 km/s lengthwise and 3.64 in shear, from a bulk modulus of 206 GPa, a shear modulus of 126 GPa and a density of 9.55 g/cm³. Its acoustic impedance is 59.8 MRayl.", "The three waves' speeds in km/s are 6.29, 3.86 and 3.75 along a; 5.82, 3.75 and 3.75 along c. Over all directions they range from 3.25 to 6.38.", "Debye temperature: 542 K, from a mean speed of 4.03 km/s, which is over the single crystal's directions and weights the slowest waves most.", "Cahill's model gives 1.27 W/(m K) at 300 K for the conductivity that its lattice would have as a glass, which is roughly the least that it could have.", "In revPBE it is a metal, whose electrons carry and scatter heat, so Slack's estimate is left out."]}, "run_times": {"this_calculation": ["revPBE relaxation in a fixed cell for the elastic constants, 4 runs (6 atoms, 4,312 k-points): from 3 s (1 step) to 32 s (3 steps) on 16 vCPUs, summing to 68 s."]}}